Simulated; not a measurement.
{"material": "amorphous Zr₄₇Al₂₉Ta₂₄ oxide", "nominal_atomic_percent": {"Al": 9.75, "O": 66.39, "Ta": 8.07, "Zr": 15.8}, "how_its_cells_were_made": "The learned potential PET-MAD-S 1.6 cooled 6 melts of about 101 atoms (starting temperature 3500 to 4300 K) at 77 to 94 K/ps, with its pressure corrected to DFT's, to 45% of their starting temperature, and then to 300 K in a few ps. VASP, in r²SCAN+rVV10 without spin, then relaxed each glass's atoms and volume at 0 K. Springs kept the hot anions from pairing. So fast a quench leaves more disorder than a real glass has, and the composition may really crystallise or unmix.", "cell": "Number 5 of 6. One cell's values scatter about the glass's.", "atoms_in_the_cell": {"Al": 9, "O": 68, "Ta": 9, "Zr": 16}, "structure": {"method": "A learned potential's quench, last relaxed in r²SCAN+rVV10 by our DFT code.", "cubic_cell_side_angstrom": 10.854, "positions_angstrom": {"Al": [[2.66, 5.44, 3.44], [1.62, 5.32, 9.21], [0.46, 8.04, 9.52], [1.57, 6.56, 6.16], [5.01, 7.43, 3.87], [0.62, 10.0, 6.02], [6.03, 2.41, 9.63], [7.09, 6.1, 5.93], [7.59, 10.59, 8.55]], "O": [[3.01, 1.94, 2.27], [4.91, 9.74, 0.95], [9.96, 2.69, 5.96], [9.78, 9.93, 5.54], [2.62, 7.64, 0.95], [6.36, 3.07, 3.52], [3.61, 1.03, 7.81], [9.69, 0.95, 0.13], [0.81, 6.45, 10.28], [3.93, 4.34, 3.14], [2.32, 3.34, 7.2], [2.05, 8.53, 9.06], [4.69, 9.19, 3.72], [6.22, 10.82, 6.27], [1.18, 8.3, 5.68], [7.95, 8.52, 1.12], [10.15, 7.81, 8.27], [5.41, 1.31, 2.12], [9.87, 3.83, 0.19], [5.62, 7.56, 10.27], [7.66, 0.12, 1.56], [8.84, 7.66, 3.36], [10.72, 8.65, 0.29], [5.85, 7.37, 5.39], [10.3, 4.19, 3.98], [1.39, 5.36, 2.17], [0.83, 8.07, 3.09], [0.38, 2.55, 1.75], [8.35, 4.72, 6.43], [8.48, 9.8, 9.88], [3.36, 4.97, 9.01], [5.96, 5.75, 7.31], [10.58, 6.25, 5.71], [6.99, 3.03, 0.21], [3.5, 9.59, 6.18], [2.49, 10.33, 2.29], [1.59, 2.37, 4.37], [4.44, 2.18, 10.5], [10.34, 2.06, 8.71], [3.32, 7.04, 3.74], [4.72, 3.73, 5.8], [7.45, 3.24, 8.69], [8.54, 1.69, 3.74], [7.32, 5.48, 4.24], [8.47, 4.07, 2.35], [1.13, 10.54, 7.55], [9.73, 4.4, 8.44], [3.31, 6.4, 6.63], [4.32, 1.39, 4.88], [6.31, 0.86, 8.89], [10.44, 10.6, 2.29], [3.39, 10.41, 9.95], [0.9, 5.79, 7.67], [7.51, 5.98, 0.37], [1.83, 5.21, 4.95], [1.84, 1.39, 10.5], [7.33, 9.94, 4.05], [4.4, 8.78, 8.32], [8.61, 0.69, 7.44], [9.97, 6.13, 1.61], [6.98, 8.96, 8.08], [1.4, 10.64, 4.6], [7.33, 2.34, 6.05], [8.18, 6.26, 8.85], [8.41, 7.27, 6.27], [1.35, 3.73, 9.86], [4.97, 3.18, 8.27], [6.09, 7.35, 2.53]], "Ta": [[4.32, 4.95, 7.23], [8.9, 2.67, 7.55], [0.85, 7.23, 1.42], [10.49, 4.3, 2.13], [4.48, 2.57, 3.46], [0.14, 2.24, 10.47], [9.29, 10.1, 0.88], [9.66, 6.11, 7.48], [2.9, 10.08, 8.01]], "Zr": [[7.33, 2.1, 1.99], [5.49, 8.96, 6.64], [3.78, 0.64, 0.83], [6.39, 9.45, 2.35], [8.25, 4.55, 10.07], [8.28, 3.66, 4.57], [7.85, 6.29, 2.35], [1.0, 3.53, 5.71], [8.11, 0.38, 5.28], [1.22, 0.97, 2.93], [3.91, 8.48, 10.41], [5.25, 1.81, 6.65], [7.48, 7.86, 9.92], [9.82, 7.95, 4.92], [2.63, 9.12, 3.95], [3.01, 2.71, 9.08]]}}, "density": {"method": "The volume that VASP's r²SCAN+rVV10 gave after the learned potential's quench.", "known_error": "It was 4% from the measured density (root mean square) in 45 oxide glasses and dense films.", "g_per_cm3": 5.74}, "thermal_conductivity": {"method": "Calculated by the harmonic theory of Allen and Feldman, in r²SCAN+rVV10 without spin, by our plane-wave PAW DFT code. That relaxed the cell's atoms again at its volume, to 0.003 eV/Å, and found its force constants by perturbation theory, at 500 eV and Γ. They were interpolated to 4×4×4 wavevectors, with the long-ranged forces of the Born charges. A mode's diffusivity sums its couplings to the others by the heat flux, and we gave that sum's delta function a Gaussian's standard deviation of 1.2 meV, which is four spacings of the lower half of the modes. The modes have Bose–Einstein statistics, and the structure is frozen at every temperature. Anharmonicity, the long free paths of sound waves, any electrons' heat and a film's interfaces are left out.", "known_error": "It usually reads low, and it failed its check on films. For about 55 bulk oxide glasses at room temperature, it gave a median 0.8 of the measured value, and 0.65 to 1.1 for eight in ten. About a quarter of those were measured as diffusivities, which we multiplied by our own heat capacities. For 19 oxide and nitride films the median was 0.8 too, but that range was 0.5 to 1.6, and it predicted the changes between one laboratory's films no better than assuming none. In–Zn and In–Ga–Zn oxides read 0.45 to 0.75, and no oxide of Hf or Zr could be checked. Other temperatures are nearly unchecked, and the cold values can be much lower still, as Si₃N₄'s was at 100 K.", "cautions": ["Some of these results are doubtful; see the notes after them."], "at_300_k_w_per_m_k": 0.839, "along_x_y_and_z_at_300_k_w_per_m_k": [0.845, 0.831, 0.841], "by_temperature_w_per_m_k": {"100 K": 0.389, "150 K": 0.554, "200 K": 0.679, "250 K": 0.771, "300 K": 0.839, "400 K": 0.926, "500 K": 0.976, "600 K": 1.01}, "notes_on_the_results": {"cautions": ["In this cell, some interpolated modes away from Γ are imaginary, and are left out."]}}, "dielectric_response": {"method": "Perturbation theory in r²SCAN+rVV10 by our DFT code, on a shifted 2×2×2 mesh, with the ions' part from the harmonic modes at Γ. One soft mode can dominate that part in a cell.", "known_error": "These weren't themselves checked against measurements. In 356 oxide cells both constants were a median 2% above those of a method in VASP, whose static constant erred by about 25% against measured oxides. That one was 1.6 to 1.8 times too high for five of nine films with much La or Zr, and only 0.4 to 0.6 of the four highest measured constants, those of Nb₂O₅, SrTa₂O₆, LaLuO₃ and a bismuth borate.", "electronic_dielectric_constant": 4.12, "static_dielectric_constant": 17.7, "mean_born_charges_e": {"Al": 2.98, "O": -2.35, "Ta": 5.77, "Zr": 5.05}}, "run_times": ["r²SCAN+rVV10 relaxation, perturbation theory with a field and Allen–Feldman sums in our DFT code (102 atoms): 407 s on 16 vCPUs (AMD EPYC)."]}